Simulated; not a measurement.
{"formula": "La2CrSbO7", "space_group": "Imma", "property": "Mössbauer parameters", "of": {"nucleus": "121Sb"}, "method": {"name": "r²SCAN", "program": "dft", "known_error": "In our tests its isomer shifts missed 16 measured ones by 0.5 mm/s on average, and its quadrupole couplings missed 83 measured ones of various elements, three of them Sb's, by 10% in the median."}, "notes": ["Those differ slightly, which adds to the error of any difference between the runs, and can by itself fail a check.", "The parameters are for atoms at rest. Velocities are for the γ ray of 37.13 keV. They are calculated without the U, on the structure and in the magnetic order that r²SCAN+U gave. The coupling is eQVzz, for the ground level's tabulated quadrupole moment Q of −543 mb (Stone, IAEA, INDC(NDS)-0833, 2021).", "The hyperfine field rests on the calculated magnetic order, leaves out its orbital and dipolar parts, and isn't given as a value. At Sb in Pd₂MnSb it was 15% too large (Phys. Rev. C 13, OSTI 7362589).", "The isomer shift is against InSb, from the density at the nucleus by a straight line that is fitted to the measured shifts of 16 sites. In our tests that line put InSb itself at +0.47 mm/s, and not at zero. How well it ranks similar crystals hasn't been tested.", "Spin–orbit coupling is left out, which can move the gradients at and beside Sb. In our tests it moved some heavy elements' by next to nothing, and Bi's in Bi₂Se₃ by over half.", "The gradients are those of the magnetic state, whose order, uneven filling of the orbitals or slight distortion can give a site a gradient or an asymmetry that the structure's symmetry forbids.", "The remaining notes are on the crystal's structure and ground state.", "In our tests on oxides, the gap in r²SCAN with a U missed measured ones by 0.5 eV on average, and was about as often too wide as too narrow.", "r²SCAN+U can choose the wrong magnetic order, or give one to a crystal that really has none."], "caution": "The crystal's structure or ground state is in some doubt; see the notes after the results.", "structure": {"cell": {"a": 7.464, "b": 7.478, "c": 10.488}, "sites": [["La", "4a", 0, 0, 0], ["La", "4c", 0.25, 0.25, 0.25], ["Cr", "4d", 0.25, 0.25, 0.75], ["Sb", "4b", 0, 0, 0.5], ["O", "4e", 0, 0.25, 0.1276], ["O", "4e", 0, 0.25, 0.4263], ["O", "4e", 0, 0.25, 0.8315], ["O", "16j", 0.1956, 0.0454, 0.6248]], "relaxed_in": "r²SCAN+U (U = 1 eV on Cr)", "starting_structure": "a guess, made by putting other elements into another crystal's structure, and relaxing or resizing it with learned potentials"}, "values": {"sites": {"Sb": {"isomer_shift_mm_per_s": 7.64, "quadrupole_coupling_mm_per_s": -5.09, "Vzz_1e21_V_per_m2": 11.6, "asymmetry": 0.19, "Vzz_axis": "at 87° to its shortest bond (to O)", "contact_hyperfine_field_T": null}}}, "ground_state": {"method": "r²SCAN+U", "program": "dft", "energy_above_hull_meV_per_atom": 30, "magnetic_order": "ferromagnetic", "kind_of_order_is_decided_in_this_method": false}, "notes_on_the_results": {"notes": ["At Sb the calculation gives a contact hyperfine field of +19.5 T, counted as positive along the crystal's net spin moment.", "By Löwdin's projections, Sb's valence shell holds 1.01 s and 1.77 p electrons, of which the p orbital along the axis of Vzz holds 0.58 electrons, and the two across it 0.59 each on average. These counts move charge from anions to cations, so they compare only between sites with like neighbours, and to about 0.03 electron. In our tests an imbalance of under 0.2 electron followed the gradient poorly. In a few test crystals an s electron was worth about −19 mm/s of shift, and a p electron +1.", "The remaining notes are on the crystal's structure and ground state.", "The magnetic order is undecided, since the lowest states are too close to rank with confidence.", "The gap depends on the order: in r²SCAN+U and on the same k-points, another state, with opposed spins and no net moment, has a gap that is 0.15 eV wider."]}, "run_times": {"this_property": ["r²SCAN single point (22 atoms, 3×3×3 k-mesh, spin-polarised): 14 s on 4 vCPUs (AMD EPYC).", "r²SCAN single point (22 atoms, 5×5×5 k-mesh, spin-polarised): 13 s on 16 vCPUs (AMD EPYC).", "r²SCAN single point with electric field gradients (22 atoms, 5×5×5 k-mesh, spin-polarised): 28 s on 16 vCPUs (AMD EPYC).", "r²SCAN single point (22 atoms, 5×5×5 k-mesh, spin-polarised): 41 s on 16 vCPUs (AMD EPYC).", "Together these used 23 vCPU-minutes."]}}